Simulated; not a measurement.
{"formula": "La3InN", "space_group": "Pm-3m", "property": "Bader charges", "method": {"name": "r²SCAN+rVV10, with Bader's analysis of the density", "program": "our DFT code", "known_error": "In our tests on over 100 crystals, our DFT code's and VASP's mean charges of an element differed by 0.01 e in the median, and by about 0.3 e at most, in perchlorates, where our DFT code's match a calculation with all the electrons."}, "notes": ["A Bader charge is not an oxidation state: in a salt it's usually smaller, and in an alloy it also counts how the atoms share the space.", "Our own script averages the atoms' charges, and gives any maximum of the density on a bond between two like atoms of a non-metal or metalloid to those atoms.", "Electrons between the atoms, as in an electride, count as an atom's unless the density has a maximum there."], "values": {"mean_charges_e": {"La": 1.26, "In": -1.93, "N": -1.86}, "mean_basin_volumes_Å3": {"La": 25.1, "In": 43.8, "N": 15.0}}, "structure": {"cell": {"a": 5.118}, "sites": [["La", "3c", 0, 0.5, 0.5], ["In", "1a", 0, 0, 0], ["N", "1b", 0.5, 0.5, 0.5]], "relaxed_in": "r²SCAN+rVV10", "starting_structure": "a measured one from the Crystallography Open Database"}, "ground_state": {"method": "r²SCAN+rVV10", "program": "our DFT code", "energy_above_hull_meV_per_atom": 0, "magnetic_order": "none"}, "run_times": {"this_property": ["Our DFT code, r²SCAN+rVV10 single point with Bader charges (5 atoms, 686 k-points): 13 s on 4 vCPUs (Intel Xeon)."]}}